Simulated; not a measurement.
{"formula": "SrAgScF6", "space_group": "P-31c", "property": "electronic permittivity and Born charges", "method": {"name": "HSE06 perturbation theory, with the ions held, on the structure from r²SCAN", "program": "dft", "known_error": "In our tests of HSE06 on 19 crystals without moments, the electronic permittivity was typically 2% from the measured one, and at worst 35% too low."}, "notes": ["The indices and the reflectance, at normal incidence, hold well below the gap and above the vibrations, and the polarisability is by Clausius and Mossotti's relation. A single permittivity is a mean over directions, and the single index and the reflectance follow from the mean electronic permittivity. The principal indices are listed lowest first, and the birefringence is their spread.", "Tensors have x along a and y in the plane of a and b, and a Born tensor is that of the atom at its site's listed position, with a row for each direction of the field.", "The structure's stability wasn't tested in HSE06.", "The remaining notes are on the crystal's structure and ground state.", "r²SCAN puts Cu's and Ag's filled d levels too high, so such a compound's gap is typically 1 to 2 eV too narrow, and can close."], "structure": {"cell": {"a": 5.817, "c": 10.055}, "sites": [["Ag", "2c", "1/3", "2/3", 0.25], ["Sr", "2b", 0, 0, 0], ["Sc", "2d", "2/3", "1/3", 0.25], ["F", "12i", 0.0562, 0.3716, 0.6358]], "relaxed_in": "r²SCAN", "starting_structure": "a calculated one from the Alexandria database"}, "values": {"electronic_permittivity": 2.16, "refractive_index": 1.47, "principal_refractive_indices": [1.441, 1.483, 1.483], "birefringence": 0.042, "reflectance_below_the_gap": 0.036, "electronic_polarisability_Å3_per_formula_unit": 9.79, "electronic_permittivity_tensor": [[2.2, 0, 0], [0, 2.2, 0], [0, 0, 2.08]], "born_charges_e": [{"site": "Ag", "mean": 1.27, "tensor": [[1.41, 0, 0], [0, 1.41, 0], [0, 0, 1.0]]}, {"site": "Sr", "mean": 2.53, "tensor": [[2.49, -0.05, 0], [0.05, 2.49, 0], [0, 0, 2.6]]}, {"site": "Sc", "mean": 3.48, "tensor": [[3.68, 0, 0], [0, 3.68, 0], [0, 0, 3.1]]}, {"site": "F", "mean": -1.21, "tensor": [[-1.15, -0.18, 0.03], [-0.17, -1.38, -0.48], [0.06, -0.48, -1.11]]}]}, "ground_state": {"method": "r²SCAN", "program": "dft", "energy_above_hull_meV_per_atom": 60, "magnetic_order": "none"}, "run_times": {"this_property": ["HSE06 single point (18 atoms, 12 k-points): 10 s on 16 vCPUs (AMD EPYC).", "HSE06 DFPT permittivity and Born charges with their ground state (18 atoms, 12 k-points, further k-points of its own for the field's response): 42 s on 16 vCPUs (AMD EPYC).", "Together these used 14 vCPU-minutes."]}}